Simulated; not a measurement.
{"formula": "RbSrCdBr5", "space_group": "C2/c", "property": "effective masses", "method": {"name": "r²SCAN+rVV10 without spin–orbit coupling or phonons, as the bare bands' conductivity masses, averaged over each edge's carriers at 300 K", "program": "The DFT code and BoltzTraP2 26.3.1", "known_error": "We have no test on bands as narrow as its holes', whose masses depend strongly on the functional, and whose real carriers often hop as small polarons, while in our tests the electrons' masses of 12 semiconductors were 8% off HSE06's."}, "notes": ["A carrier's mass is the harmonic mean over directions.", "The distance to the next band is the least at one k-point, among the states within 0.1 eV of the edge.", "The remaining notes are on the crystal's structure and ground state.", "The gap of a halide in r²SCAN+rVV10 is typically 25 to 35% too narrow, by our tests."], "values": {"electron_mass_mₑ": 0.45, "electron_masses_by_direction_mₑ": {"along b": 0.43, "at 3° from [101]": 0.45, "at 2° from [10−1]": 0.48}, "electron_density_of_states_mass_mₑ": 0.44, "effective_density_of_conduction_states_at_300_K_per_cm3": 7.3e+18, "conduction_bottom_at": "Γ", "distance_to_the_next_conduction_band_eV": 0.75, "hole_mass_mₑ": 3.6, "hole_masses_by_direction_mₑ": {"at 16° from the normal to the ab plane": 2.0, "along b": 4.7, "at 16° from a": 10}, "hole_density_of_states_mass_mₑ": 3.3, "effective_density_of_valence_states_at_300_K_per_cm3": 1.5e+20, "valence_top_at": "Γ", "distance_to_the_next_valence_band_eV": 0.02}, "structure": {"cell": {"a": 9.601, "b": 13.049, "c": 10.466, "beta": 112.29}, "sites": [["Rb", "4e", 0, 0.3541, 0.25], ["Sr", "4a", 0, 0, 0], ["Cd", "4e", 0, 0.6816, 0.25], ["Br", "4e", 0, 0.0994, 0.25], ["Br", "8f", 0.1302, 0.2099, 0.6191], ["Br", "8f", 0.1748, 0.4344, 0.9528]], "relaxed_in": "r²SCAN+rVV10", "starting_structure": "a calculated one from the Alexandria database"}, "ground_state": {"method": "r²SCAN+rVV10", "program": "dft", "energy_above_hull_meV_per_atom": 80, "magnetic_order": "none"}, "run_times": {"this_property": ["r²SCAN+rVV10 single point with band energies, 5 runs (16 atoms, 18 k-points): from 8 s (bands at 33 k-points) to 43 s (bands at 320 k-points) on 16 vCPUs (Intel Xeon), summing to 2.2 min.", "BoltzTraP2, band interpolation and Boltzmann transport (16 atoms, 9 bands, 331 irreducible k-points): 4 s on 4 vCPUs (Intel Xeon).", "Together these used 36 vCPU-minutes."]}}